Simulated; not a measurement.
{"formula": "K2RuONBr5", "space_group": "Pnma", "property": "band gap under pressure", "method": {"name": "r²SCAN+rVV10, from cells of slightly less and more volume with the shape and atoms relaxed, at 0 K", "program": "dft", "known_error": "In our tests of r²SCAN on nine mostly stiff crystals without moments, the gap's dE/d ln V was on average 1.0 eV from the measured one and its dE/dP 7 meV per GPa, though a soft crystal's error per GPa can be many times that."}, "notes": ["The remaining notes are on the crystal's structure and ground state.", "The gap of a halide in r²SCAN+rVV10 is typically 25 to 35% too narrow, by our tests."], "caution": "Some of these results are doubtful; see the notes after them.", "structure": {"cell": {"a": 13.633, "b": 10.778, "c": 7.199}, "sites": [["K", "8d", 0.1424, 0.0014, 0.1532], ["Ru", "4c", 0.1081, 0.25, 0.6779], ["O", "4c", 0.4587, 0.25, 0.1006], ["N", "4c", 0.0137, 0.25, 0.5193], ["Br", "4c", 0.0018, 0.25, 0.9664], ["Br", "4c", 0.2255, 0.25, 0.4036], ["Br", "4c", 0.2573, 0.25, 0.8861], ["Br", "8d", 0.1114, 0.0152, 0.6862]], "relaxed_in": "r²SCAN+rVV10", "starting_structure": "a calculated one from the Materials Project"}, "values": {"gap_slope_with_pressure_meV_per_GPa": -5.7, "gap_slope_with_log_volume_eV": 0.1, "least_direct_gap_slope_with_log_volume_eV": 0.08, "hydrostatic_bulk_modulus_GPa": 17.6}, "ground_state": {"method": "r²SCAN+rVV10", "program": "dft", "energy_above_hull_meV_per_atom": 7, "band_gap_eV": 1.94, "magnetic_order": "none"}, "notes_on_the_results": {"notes": ["With 2% less and more volume (steps of 0.02 in ln V), and the shape and atoms relaxed, the pressure changes by +0.38 and −0.33 GPa, which is a bulk modulus of 17.6 GPa. Each 1% of volume changes a by 0.45%, b by 0.18% and c by 0.36%.", "The r²SCAN+rVV10 gap changes by −1 meV when squeezed and by +3 meV when stretched, so dE/d ln V is 0.10 eV and dE/dP is −5.7 meV per GPa. The two sides differ, so that slope is rough.", "The gap stays direct, so the least direct gap has nearly the same slope.", "A slope of under 1 eV in the volume is within the method's error, so even its sign is unsure."]}, "run_times": {"this_property": ["r²SCAN+rVV10 relaxation in a fixed cell, 8 runs (40 atoms, 54 k-points): from 31 s (3 steps) to 2.2 min (6 steps) on 16 vCPUs, summing to 7.7 min.", "r²SCAN+rVV10 single point with band energies, 3 runs (40 atoms, 12 k-points, bands at 22 k-points): 17 to 49 s each on 16 vCPUs, summing to 1.8 min.", "Together these used 2.5 vCPU-hours."]}}